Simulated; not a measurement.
{"material": "InP/CdS₀.₉₃₇₅Te₀.₀₆₂₅ on InP(110)", "family": "junctions between semiconductors of different families", "design": {"substrate": "InP", "face": "110", "first": "InP", "second": "CdS0.9375Te0.0625"}, "junction": "InP/CdS₀.₉₃₇₅Te₀.₀₆₂₅ on InP(110)", "substrate": "InP", "face": "110", "method": "VASP. Each layer is strained to the substrate's lattice and relaxed in r²SCAN+rVV10. Its band edges are HSE06's, plus the shift that spin–orbit coupling gives the valence edge in r²SCAN. A superlattice of the two, relaxed in r²SCAN, lines them up. An alloy's conduction edge is the centre of its lowest unfolded valley. Its valence edge comes from the centre of its cell's three top levels, split again by the standard three-band formula, with its parents' calculated splitting under this strain and the cell's own strength of spin–orbit coupling.", "check_against_measurements": {"summary": "Against 14 measured junctions between families, the barrier for holes missed by 0.38 eV on average and by up to 0.75. Ten have germanium or its tin alloy as one side, six of them from one laboratory, and all ten steps came out too large in size. Only two join a III–V to a II–VI, and both came out about 0.2 eV too small. The other two, with silicon and copper chloride, came out 0.6 eV too small, and silicon-rich layers were left out of these rules after that was seen. Ten were measured on (001), where the offset depends on the interface's make-up, and all were calculated on (110). Barriers for electrons missed by 0.34 on average, their changes were no better than predicting none, and the gaps weren't scored.", "properties": {"barrier for holes": {"bar": "missed, with values 0.38 eV off on average against a bar of 0.34, though its error in a change is 0.17 where predicting no change has 0.49", "least_change_taken_as_resolved": "0.65 eV"}}, "failed": {"barrier for electrons": "an error in a change of 0.34 eV, against a bar of 0.17 and 0.33 for predicting no change"}}, "limits": "The atoms are at rest and the interfaces abrupt. Each layer is taken as coherent and uniform, whether or not it could be grown so. This method's gaps are mostly too small, by up to about 0.3 eV in cubic III–V compounds, 0.5 in cubic II–VI ones and 0.9 in ZnO, so it can close a narrow gap that is really open. Real interfaces between families mix and dope each other, which is left out. Against the centre of the top levels in cells of 256 atoms, in r²SCAN without spin–orbit coupling, an alloy's valence edge was mostly within 0.04 eV, but up to 0.12 too low in alloys of very unlike anions, whose highest, partly localised level lay up to 0.18 above it. The small cell also mixes the valleys, so the conduction edge can lie 0.3 eV above the cell's lowest level, and is then uncertain by about 0.1.", "definition": "A barrier is the step in energy that a carrier meets in passing from the first layer into the second, as the mean of the superlattice's two interfaces. For electrons it is the second layer's conduction edge less the first's, and for holes the first layer's valence edge less the second's.", "barriers_eV": {"HSE06": {"electrons": -0.188, "holes": 0.667}, "HSE06 with spin–orbit coupling": {"electrons": -0.188, "holes": 0.601}}, "alignment_as_calculated": "of type II, with electrons in the second layer and holes in the first, whose edges lie 1.20 eV apart, though its smaller barrier is near enough to zero for the method's error to change the type", "first_layer": {"material": "InP", "cell": "four atoms", "unstrained_a_by_Vegards_law_A": 5.885, "mean_strain_in_plane_percent": 0.0, "strain_along_growth_axis_percent": -0.0, "mean_tensile_stress_in_plane_GPa": -0.0, "mean_bond_lengths_A": {"In–P": 2.548}, "band_gap_eV": {"HSE06": 1.411, "HSE06 with spin–orbit coupling": 1.384}, "HSE06_valleys_above_conduction_edge_eV": {"Γ": [0.0], "L": [0.81, 0.81, 0.81, 0.81], "X": [0.97, 0.97, 0.97], "Δ": [1.04, 1.04, 1.04]}, "r2SCAN_splitting_of_top_two_valence_bands_eV": 0.0, "structure_before_relaxing": {"cell_A": [[4.161, 0.0, 0.0], [0.0, 5.885, 0.0], [0.0, 0.0, 4.161]], "symbols": ["In", "P", "In", "P"], "positions_A": [[0.0, 0.0, 1.04], [0.0, 1.471, 3.121], [2.081, 2.942, 3.121], [2.081, 4.414, 1.04]]}, "structure_after_relaxing": {"cell_A": [[4.161, 0.0, 0.0], [0.0, 5.885, 0.0], [0.0, 0.0, 4.161]], "symbols": ["In", "P", "In", "P"], "positions_A": [[0.0, 0.0, 1.04], [0.0, 1.471, 3.121], [2.081, 2.942, 3.121], [2.081, 4.414, 1.04]]}}, "second_layer": {"material": "CdS0.9375Te0.0625", "cell": "one special quasirandom structure of 32 atoms", "unstrained_a_by_Vegards_law_A": 5.904, "mean_strain_in_plane_percent": -0.32, "strain_along_growth_axis_percent": 0.29, "mean_tensile_stress_in_plane_GPa": -0.3, "mean_bond_lengths_A": {"Cd–S": 2.542, "Cd–Te": 2.756}, "band_gap_eV": {"HSE06": 1.89, "HSE06 with spin–orbit coupling": 1.797}, "HSE06_valleys_above_conduction_edge_eV": {"Γ": [0.0], "L": [1.9, 1.9, 1.86, 1.86], "X": [2.3, 2.3, 2.28], "Δ": [2.41, 2.41, 2.37]}, "splitting_of_top_two_valence_bands_from_its_parents_under_this_strain_eV": 0.016, "small_cells_own_highest_level_above_the_valence_edge_eV": 0.031, "structure_before_relaxing": {"cell_A": [[8.323, 0.0, 0.0], [0.0, 11.77, 0.0], [0.0, 0.0, 8.366]], "symbols": ["Cd", "S", "Cd", "S", "Cd", "S", "Cd", "S", "Cd", "S", "Cd", "S", "Cd", "S", "Cd", "S", "Cd", "S", "Cd", "S", "Cd", "S", "Cd", "S", "Cd", "S", "Cd", "S", "Cd", "S", "Cd", "Te"], "positions_A": [[0.0, 0.0, 1.046], [0.0, 1.471, 3.137], [2.081, 2.942, 3.137], [2.081, 4.414, 1.046], [0.0, 0.0, 5.229], [0.0, 1.471, 7.32], [2.081, 2.942, 7.32], [2.081, 4.414, 5.229], [0.0, 5.885, 1.046], [0.0, 7.356, 3.137], [2.081, 8.828, 3.137], [2.081, 10.299, 1.046], [0.0, 5.885, 5.229], [0.0, 7.356, 7.32], [2.081, 8.828, 7.32], [2.081, 10.299, 5.229], [4.161, 0.0, 1.046], [4.161, 1.471, 3.137], [6.242, 2.942, 3.137], [6.242, 4.414, 1.046], [4.161, 0.0, 5.229], [4.161, 1.471, 7.32], [6.242, 2.942, 7.32], [6.242, 4.414, 5.229], [4.161, 5.885, 1.046], [4.161, 7.356, 3.137], [6.242, 8.828, 3.137], [6.242, 10.299, 1.046], [4.161, 5.885, 5.229], [4.161, 7.356, 7.32], [6.242, 8.828, 7.32], [6.242, 10.299, 5.229]]}, "structure_after_relaxing": {"cell_A": [[8.323, 0.0, 0.0], [0.0, 11.77, 0.0], [0.0, 0.0, 8.374]], "symbols": ["Cd", "S", "Cd", "S", "Cd", "S", "Cd", "S", "Cd", "S", "Cd", "S", "Cd", "S", "Cd", "S", "Cd", "S", "Cd", "S", "Cd", "S", "Cd", "S", "Cd", "S", "Cd", "S", "Cd", "S", "Cd", "Te"], "positions_A": [[0.006, 0.002, 1.047], [0.02, 1.516, 3.104], [2.081, 2.991, 3.129], [2.081, 4.409, 1.047], [0.145, 0.147, 5.234], [0.02, 1.516, 7.364], [2.081, 2.991, 7.338], [2.081, 4.417, 5.234], [0.011, 5.845, 1.047], [0.037, 7.304, 3.12], [2.081, 8.833, 3.135], [2.081, 10.295, 1.047], [-0.003, 5.883, 5.234], [0.037, 7.304, 7.348], [2.081, 8.833, 7.332], [2.081, 10.284, 5.234], [4.155, 0.002, 1.047], [4.141, 1.516, 3.104], [6.242, 2.952, 3.143], [6.242, 4.403, 1.047], [4.016, 0.147, 5.234], [4.141, 1.516, 7.364], [6.242, 2.952, 7.324], [6.242, 4.41, 5.234], [4.15, 5.845, 1.047], [4.124, 7.304, 3.12], [6.242, 8.688, 2.994], [6.242, 10.307, 1.047], [4.164, 5.883, 5.234], [4.124, 7.304, 7.348], [6.242, 8.688, 7.474], [6.242, 10.294, 5.234]]}}, "superlattice_before_relaxing": {"cell_A": [[8.323, 0.0, 0.0], [0.0, 11.77, 0.0], [0.0, 0.0, 33.393]], "symbols": ["In", "P", "In", "P", "In", "P", "In", "P", "In", "P", "In", "P", "In", "P", "In", "P", "In", "P", "In", "P", "In", "P", "In", "P", "In", "P", "In", "P", "In", "P", "In", "P", "In", "P", "In", "P", "In", "P", "In", "P", "In", "P", "In", "P", "In", "P", "In", "P", "In", "P", "In", "P", "In", "P", "In", "P", "In", "P", "In", "P", "In", "P", "In", "P", "Cd", "S", "Cd", "S", "Cd", "S", "Cd", "S", "Cd", "S", "Cd", "S", "Cd", "S", "Cd", "S", "Cd", "S", "Cd", "S", "Cd", "S", "Cd", "S", "Cd", "S", "Cd", "S", "Cd", "S", "Cd", "Te", "Cd", "S", "Cd", "S", "Cd", "S", "Cd", "S", "Cd", "S", "Cd", "S", "Cd", "S", "Cd", "S", "Cd", "S", "Cd", "S", "Cd", "S", "Cd", "S", "Cd", "S", "Cd", "S", "Cd", "S", "Cd", "Te"], "positions_A": [[0.0, 0.0, 1.04], [0.0, 1.471, 3.121], [2.081, 2.942, 3.121], [2.081, 4.414, 1.04], [0.0, 0.0, 5.202], [0.0, 1.471, 7.282], [2.081, 2.942, 7.282], [2.081, 4.414, 5.202], [0.0, 0.0, 9.363], [0.0, 1.471, 11.444], [2.081, 2.942, 11.444], [2.081, 4.414, 9.363], [0.0, 0.0, 13.524], [0.0, 1.471, 15.605], [2.081, 2.942, 15.605], [2.081, 4.414, 13.524], [0.0, 5.885, 1.04], [0.0, 7.356, 3.121], [2.081, 8.828, 3.121], [2.081, 10.299, 1.04], [0.0, 5.885, 5.202], [0.0, 7.356, 7.282], [2.081, 8.828, 7.282], [2.081, 10.299, 5.202], [0.0, 5.885, 9.363], [0.0, 7.356, 11.444], [2.081, 8.828, 11.444], [2.081, 10.299, 9.363], [0.0, 5.885, 13.524], [0.0, 7.356, 15.605], [2.081, 8.828, 15.605], [2.081, 10.299, 13.524], [4.161, 0.0, 1.04], [4.161, 1.471, 3.121], [6.242, 2.942, 3.121], [6.242, 4.414, 1.04], [4.161, 0.0, 5.202], [4.161, 1.471, 7.282], [6.242, 2.942, 7.282], [6.242, 4.414, 5.202], [4.161, 0.0, 9.363], [4.161, 1.471, 11.444], [6.242, 2.942, 11.444], [6.242, 4.414, 9.363], [4.161, 0.0, 13.524], [4.161, 1.471, 15.605], [6.242, 2.942, 15.605], [6.242, 4.414, 13.524], [4.161, 5.885, 1.04], [4.161, 7.356, 3.121], [6.242, 8.828, 3.121], [6.242, 10.299, 1.04], [4.161, 5.885, 5.202], [4.161, 7.356, 7.282], [6.242, 8.828, 7.282], [6.242, 10.299, 5.202], [4.161, 5.885, 9.363], [4.161, 7.356, 11.444], [6.242, 8.828, 11.444], [6.242, 10.299, 9.363], [4.161, 5.885, 13.524], [4.161, 7.356, 15.605], [6.242, 8.828, 15.605], [6.242, 10.299, 13.524], [0.006, 0.002, 17.692], [0.02, 1.516, 19.749], [2.081, 2.991, 19.775], [2.081, 4.409, 17.692], [0.145, 0.147, 21.879], [0.02, 1.516, 24.009], [2.081, 2.991, 23.983], [2.081, 4.417, 21.879], [0.011, 5.845, 17.692], [0.037, 7.304, 19.765], [2.081, 8.833, 19.78], [2.081, 10.295, 17.692], [8.32, 5.883, 21.879], [0.037, 7.304, 23.993], [2.081, 8.833, 23.977], [2.081, 10.284, 21.879], [4.155, 0.002, 17.692], [4.141, 1.516, 19.749], [6.242, 2.952, 19.788], [6.242, 4.403, 17.692], [4.016, 0.147, 21.879], [4.141, 1.516, 24.009], [6.242, 2.952, 23.97], [6.242, 4.41, 21.879], [4.15, 5.845, 17.692], [4.124, 7.304, 19.765], [6.242, 8.688, 19.639], [6.242, 10.307, 17.692], [4.164, 5.883, 21.879], [4.124, 7.304, 23.993], [6.242, 8.688, 24.119], [6.242, 10.294, 21.879], [0.006, 0.002, 26.066], [0.02, 1.516, 28.123], [2.081, 2.991, 28.149], [2.081, 4.409, 26.066], [0.145, 0.147, 30.253], [0.02, 1.516, 32.383], [2.081, 2.991, 32.357], [2.081, 4.417, 30.253], [0.011, 5.845, 26.066], [0.037, 7.304, 28.139], [2.081, 8.833, 28.154], [2.081, 10.295, 26.066], [8.32, 5.883, 30.253], [0.037, 7.304, 32.367], [2.081, 8.833, 32.351], [2.081, 10.284, 30.253], [4.155, 0.002, 26.066], [4.141, 1.516, 28.123], [6.242, 2.952, 28.162], [6.242, 4.403, 26.066], [4.016, 0.147, 30.253], [4.141, 1.516, 32.383], [6.242, 2.952, 32.343], [6.242, 4.41, 30.253], [4.15, 5.845, 26.066], [4.124, 7.304, 28.139], [6.242, 8.688, 28.013], [6.242, 10.307, 26.066], [4.164, 5.883, 30.253], [4.124, 7.304, 32.367], [6.242, 8.688, 32.493], [6.242, 10.294, 30.253]]}, "superlattice_after_relaxing": {"cell_A": [[8.323, 0.0, 0.0], [0.0, 11.77, 0.0], [0.0, 0.0, 33.393]], "symbols": ["In", "P", "In", "P", "In", "P", "In", "P", "In", "P", "In", "P", "In", "P", "In", "P", "In", "P", "In", "P", "In", "P", "In", "P", "In", "P", "In", "P", "In", "P", "In", "P", "In", "P", "In", "P", "In", "P", "In", "P", "In", "P", "In", "P", "In", "P", "In", "P", "In", "P", "In", "P", "In", "P", "In", "P", "In", "P", "In", "P", "In", "P", "In", "P", "Cd", "S", "Cd", "S", "Cd", "S", "Cd", "S", "Cd", "S", "Cd", "S", "Cd", "S", "Cd", "S", "Cd", "S", "Cd", "S", "Cd", "S", "Cd", "S", "Cd", "S", "Cd", "S", "Cd", "S", "Cd", "Te", "Cd", "S", "Cd", "S", "Cd", "S", "Cd", "S", "Cd", "S", "Cd", "S", "Cd", "S", "Cd", "S", "Cd", "S", "Cd", "S", "Cd", "S", "Cd", "S", "Cd", "S", "Cd", "S", "Cd", "S", "Cd", "Te"], "positions_A": [[0.005, 0.021, 1.092], [-0.003, 1.564, 3.118], [2.081, 3.028, 3.149], [2.081, 4.475, 1.077], [0.001, 0.099, 5.208], [0.001, 1.573, 7.286], [2.081, 3.043, 7.299], [2.081, 4.51, 5.22], [0.001, 0.098, 9.364], [0.001, 1.569, 11.443], [2.081, 3.04, 11.451], [2.081, 4.513, 9.375], [0.001, 0.105, 13.527], [-0.003, 1.517, 15.631], [2.081, 2.937, 15.527], [2.081, 4.512, 13.533], [0.005, 5.895, 1.135], [-0.004, 7.471, 3.128], [2.081, 8.939, 3.119], [2.081, 10.354, 1.008], [0.001, 5.984, 5.204], [0.001, 7.452, 7.286], [2.081, 8.925, 7.293], [2.081, 10.396, 5.212], [0.001, 5.98, 9.364], [0.001, 7.45, 11.442], [2.081, 8.924, 11.457], [2.081, 10.396, 9.375], [0.002, 5.988, 13.528], [-0.004, 7.423, 15.617], [2.081, 8.849, 15.557], [2.081, 10.4, 13.542], [4.156, 0.021, 1.092], [4.164, 1.564, 3.118], [6.242, 3.043, 3.124], [6.242, 4.474, 1.03], [4.16, 0.099, 5.207], [4.16, 1.573, 7.286], [6.242, 3.042, 7.292], [6.242, 4.51, 5.21], [4.16, 0.098, 9.364], [4.161, 1.569, 11.443], [6.242, 3.04, 11.458], [6.242, 4.511, 9.375], [4.16, 0.105, 13.527], [4.164, 1.517, 15.631], [6.242, 2.953, 15.552], [6.242, 4.514, 13.544], [4.156, 5.895, 1.135], [4.165, 7.471, 3.128], [6.242, 8.951, 3.169], [6.242, 10.362, 1.072], [4.161, 5.984, 5.204], [4.16, 7.452, 7.286], [6.242, 8.919, 7.309], [6.242, 10.404, 5.248], [4.161, 5.98, 9.364], [4.16, 7.45, 11.442], [6.242, 8.919, 11.444], [6.242, 10.4, 9.376], [4.16, 5.988, 13.528], [4.165, 7.423, 15.617], [6.242, 8.855, 15.506], [6.242, 10.408, 13.509], [0.006, -0.012, 17.645], [0.028, 1.43, 19.761], [2.081, 2.918, 19.742], [2.081, 4.347, 17.636], [0.139, 0.048, 21.882], [0.02, 1.415, 24.01], [2.081, 2.895, 23.965], [2.081, 4.321, 21.861], [0.003, 5.854, 17.589], [0.04, 7.186, 19.761], [2.081, 8.716, 19.784], [2.081, 10.223, 17.71], [8.318, 5.787, 21.883], [0.035, 7.211, 23.992], [2.081, 8.74, 23.962], [2.081, 10.188, 21.866], [4.155, -0.012, 17.645], [4.133, 1.43, 19.762], [6.242, 2.85, 19.784], [6.242, 4.337, 17.689], [4.023, 0.048, 21.882], [4.141, 1.415, 24.01], [6.242, 2.854, 23.959], [6.242, 4.312, 21.87], [4.158, 5.854, 17.589], [4.121, 7.186, 19.761], [6.242, 8.56, 19.57], [6.242, 10.229, 17.638], [4.166, 5.787, 21.883], [4.126, 7.211, 23.992], [6.242, 8.607, 24.075], [6.242, 10.184, 21.81], [0.004, -0.097, 26.069], [0.021, 1.415, 28.128], [2.081, 2.895, 28.141], [2.081, 4.31, 26.054], [0.136, 0.037, 30.253], [0.023, 1.455, 32.375], [2.081, 3.001, 32.441], [2.081, 4.313, 30.249], [0.01, 5.75, 26.066], [0.037, 7.203, 28.144], [2.081, 8.734, 28.136], [2.081, 10.197, 26.053], [8.319, 5.777, 30.257], [0.033, 7.237, 32.371], [2.081, 8.824, 32.393], [2.081, 10.186, 30.225], [4.157, -0.097, 26.069], [4.141, 1.415, 28.128], [6.242, 2.851, 28.147], [6.242, 4.306, 26.054], [4.025, 0.037, 30.253], [4.138, 1.455, 32.375], [6.242, 2.954, 32.403], [6.242, 4.308, 30.232], [4.151, 5.75, 26.066], [4.125, 7.203, 28.144], [6.242, 8.591, 28.0], [6.242, 10.204, 26.046], [4.165, 5.777, 30.257], [4.128, 7.237, 32.371], [6.242, 8.68, 32.593], [6.242, 10.173, 30.257]]}, "run_times": ["r²SCAN+rVV10 relaxation of a strained layer in VASP, 2 runs (4 to 32 atoms): 53 to 1,489 s each on 16 vCPUs (Intel Xeon).", "r²SCAN and HSE06 levels of a strained layer in VASP, 2 runs (4 to 32 atoms): 90 to 2,313 s each on 16 vCPUs (AMD EPYC, Intel Xeon).", "r²SCAN levels of a strained layer, without and with spin–orbit coupling, in VASP, 2 runs (4 to 32 atoms): 52 to 723 s each on 16 vCPUs (Intel Xeon).", "r²SCAN relaxation of the superlattice in VASP (128 atoms): 3,369 s on 60 vCPUs (AMD EPYC)."]}